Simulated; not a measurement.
{"formula": "Cs3La2NpTe6", "space_group": "C2/m", "property": "band gap", "method": {"name": "HSE06, without phonons or spin–orbit coupling", "program": "dft", "known_error": "We have no test on such magnets, and in our tests on four magnetic dioxides of actinides HSE06 missed the measured gap by 0.3 eV on average."}, "notes": ["The least direct gap is taken within one spin.", "Spin–orbit coupling, which is left out, splits the 5f bands of neptunium, and may change this gap markedly.", "HSE06 with spin–orbit coupling isn't set up here for magnets.", "Coordinates of k are in the reciprocal axes of the conventional cell.", "The remaining notes are on the crystal's structure and ground state.", "A partly filled 5f shell has several states in r²SCAN, and a calculation can end in one that is up to 0.1 eV per atom above the lowest, with another gap and another ranking of the magnetic orders.", "The ground state's moments on neptunium are the spins alone, without the orbital moments that spin–orbit coupling brings. The real moments on neptunium, and their order, may be quite different, or they may vanish.", "Spin–orbit coupling, which is left out, splits the 5f bands of neptunium, and may change the band gap markedly.", "r²SCAN+rVV10 can choose the wrong magnetic order, or give one to a crystal that really has none."], "caution": "The crystal's structure or ground state is in some doubt; see the notes after the results.", "values": {"band_gap_eV": 1.79, "gap_type": "indirect", "valence_top_at": "Γ", "conduction_bottom_at": "zone-boundary point k = (0, 1, 0)", "least_direct_gap_eV": 2.21, "least_direct_gap_at": "zone-boundary point k = (0.5, 0.5, −0.5)", "band_gap_with_spin_orbit_eV": null}, "structure": {"cell": {"a": 8.139, "b": 14.071, "c": 9.26, "beta": 106.94}, "sites": [["Cs", "2a", 0, 0, 0], ["Cs", "4g", 0, 0.3316, 0], ["La", "4h", 0, 0.1663, 0.5], ["Np", "2d", 0, 0.5, 0.5], ["Te", "4i", 0.2375, 0, 0.6981], ["Te", "8j", 0.2303, 0.336, 0.6974]], "relaxed_in": "r²SCAN+rVV10", "starting_structure": "a calculated one from the Alexandria database"}, "ground_state": {"method": "r²SCAN+rVV10", "program": "dft", "energy_above_hull_meV_per_atom": 0, "band_gap_eV": 1.19, "magnetic_order": "ferromagnetic", "kind_of_order_is_decided_in_this_method": false}, "notes_on_the_results": {"notes": ["Both edges belong to the majority spin.", "The remaining notes are on the crystal's structure and ground state.", "The magnetic order is undecided, since the lowest states are too close to rank with confidence. The spins lie 8.1 Å or more apart and hardly couple, so they would be paramagnetic at all but the lowest temperatures.", "The gap depends on the order: in r²SCAN+rVV10 and on the same k-points, another state, with opposed spins and no net moment, has a gap that is 0.13 eV wider."]}, "run_times": {"this_property": ["HSE06 single point with band energies (12 atoms, 18 k-points, bands at 5 k-points, spin-polarised): 28 min on 16 vCPUs (Intel Xeon).", "HSE06 single point with band energies (12 atoms, 18 k-points, bands at 5 k-points, spin-polarised): 5.8 min on 32 vCPUs (Intel Xeon).", "PBEsol+U single point, 3 runs (12 atoms, 6 k-points, spin-polarised): 26 s to 3.3 min each on 4 vCPUs (Intel Xeon), summing to 4.7 min.", "PBEsol+U search for the lowest filling of the orbitals (12 atoms, 6 k-points, spin-polarised, light settings): 4.0 min on 4 vCPUs (Intel Xeon).", "Together these used 11 vCPU-hours."]}}